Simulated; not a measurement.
{"formula": "CaPtGe2", "space_group": "Cmcm", "property": "relaxed structure and formation energy", "method": {"name": "r²SCAN", "program": "dft", "known_error": "On alloys and other crystals with few anions or none in our tests, it missed measured formation enthalpies by 0.05 eV per atom and volumes by 1.5% on average. Its competing phases and elements may have used any of our builds. Put on one zero, their energies agreed within 0.13 meV per atom in nine of ten, but about one magnetic run in fifty ended in another state."}, "notes": ["A learned potential took the relaxation's first steps, and DFT finished it. No distortion of lower symmetry was looked for, except any that an order of spins or orbitals brings, so the crystal may be unstable against one.", "The values with spin–orbit coupling rest on a further run, with no atom moved. All the others leave it out.", "The hull is built from a list of measured and predicted phases of these elements, in the same method. Most of those were relaxed by a learned potential and then loosely by DFT, which in a few left the potential's cell as it was.", "In our tests the cohesive energies of 22 transition metals missed by 0.4 eV per atom on average, and a compound carries its elements' errors in proportion.", "The states at the Fermi level are averaged over about 0.1 eV.", "A label such as Ge1 counts that element's sites, in the structure's order.", "A crystal with this formula and space group has been made, but this one began from another, predicted structure, and needn't have the same arrangement of atoms.", "The formation energy is relative to fcc Ca, fcc Pt and diamond Ge."], "structure": {"cell": {"a": 4.386, "b": 17.991, "c": 4.13}, "sites": [["Ca", "4c", 0, 0.1068, 0.25], ["Pt", "4c", 0, 0.3251, 0.25], ["Ge", "4c", 0, 0.4608, 0.25], ["Ge", "4c", 0, 0.7532, 0.25]], "relaxed_in": "r²SCAN", "before_relaxation": {"source": "a calculated one from the Alexandria database", "space_group": "Cmcm", "cell": {"a": 4.368, "b": 18.215, "c": 4.204}, "sites": [["Ca", "4c", 0, 0.1067, 0.25], ["Pt", "4c", 0, 0.326, 0.25], ["Ge", "4c", 0, 0.4612, 0.25], ["Ge", "4c", 0, 0.7512, 0.25]]}}, "values": {"formation_energy_eV_per_atom": -0.755, "energy_above_hull_meV_per_atom": 33, "cohesive_energy_eV_per_atom": 4.64, "band_gap_eV": 0.0, "states_at_fermi_level_per_eV_per_atom": 0.38, "unenhanced_sommerfeld_coefficient_mJ_per_K2_per_mol_of_atoms": 0.89, "density_g_per_cm3": 7.75, "volume_Å3_per_atom": 20.37, "magnetic_order": "none", "formation_energy_with_spin_orbit_eV_per_atom": -0.747, "band_gap_with_spin_orbit_eV": 0.0, "states_at_fermi_level_with_spin_orbit_per_eV_per_atom": 0.37, "dimensions_of_bonding": 3, "is_polar": false, "nearest_neighbours_Å": {"Pt–Ge": 2.44, "Ca–Ge": 3.25}, "neighbours": {"Ca": "10 Ge at 3.25 to 3.43 Å and 4 Pt at 3.25 Å", "Pt": "5 Ge (1 at 2.44, 2 at 2.50 and 2 at 2.55 Å) and 4 Ca at 3.25 Å", "Ge1": "1 Pt at 2.44 Å, 2 Ge at 2.50 Å and 6 Ca (4 at 3.25 and 2 at 3.42 Å)", "Ge2": "4 Pt (2 at 2.50 and 2 at 2.55 Å), 4 Ge at 3.01 Å and 4 Ca (2 at 3.26 and 2 at 3.43 Å) [distorted cuboctahedron]"}, "lowest_mixture_of_other_formulas": [{"formula": "Ca2Pt3Ge5", "space_group": "Ibam", "share_of_atoms": 0.625, "formation_energy_eV_per_atom": -0.736, "structure_is_from": "OQMD"}, {"formula": "Ca2PtGe3", "space_group": "P6/mmm", "share_of_atoms": 0.375, "formation_energy_eV_per_atom": -0.817, "structure_is_from": "OQMD"}], "energy_above_that_mixture_meV_per_atom": 11}, "notes_on_the_results": {"notes": ["The crystal lies 33 meV per atom above another structure of this formula, one from the Materials Project in space group Immm. That structure has a formation energy of −0.787 eV per atom and 19.7 Å³ per atom, and is listed with 16 atoms in its primitive cell. On its own mesh of k-points, that structure's gap is zero in r²SCAN. The Materials Project or the COD lists a sample in that space group.", "The relaxed crystal is itself among the listed phases, one built by analogy with a form of CaNiGe₂.", "No lower state came from starting with parallel or opposed spins."]}, "run_times": {"relaxation_and_ground_state": ["The learned potential PET-MAD, first guess at the structure, which DFT may not use (8 atoms): 10 s on 4 vCPUs (Intel Xeon).", "r²SCAN single point, 8 runs (8 atoms): from 11 s (200 k-points, light settings) to 30 s (240 k-points, light settings) on 4 vCPUs (Intel Xeon), summing to 2.7 min.", "r²SCAN single point, 4 runs (16 atoms, spin-polarised, light settings): from 7 s (120 k-points) to 17 s (98 k-points) on 16 vCPUs, summing to 47 s.", "r²SCAN relaxation (8 atoms, 280 k-points, 7 steps): 19 s on 16 vCPUs (Intel Xeon).", "r²SCAN single point with band energies (8 atoms, 270 k-points, bands at 238 k-points): 8 s on 16 vCPUs (AMD EPYC).", "r²SCAN single point with density of states (8 atoms, 140 k-points, 1,120-point k-mesh for the density of states): 6 s on 16 vCPUs (AMD EPYC).", "r²SCAN+SOC single point with density of states (8 atoms, 140 k-points, 1,120-point k-mesh for the density of states): 23 s on 16 vCPUs (AMD EPYC).", "Together these used 39 vCPU-minutes."]}}